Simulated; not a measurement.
{"formula": "C8H6N2O2", "space_group": "P-1", "property": "band gap under pressure", "method": {"name": "r²SCAN+rVV10, from cells of slightly less and more volume with the shape and atoms relaxed, at 0 K", "program": "dft", "known_error": "In our tests of r²SCAN on nine mostly stiff crystals without moments, the gap's dE/d ln V was on average 1.0 eV from the measured one and its dE/dP 7 meV per GPa, though a soft crystal's error per GPa can be many times that."}, "notes": ["Its molecules, chains or layers are only weakly bound to one another, so the modulus, and any slope per GPa, is rough.", "The remaining notes are on the crystal's structure and ground state.", "In a crystal of molecules, the gap in r²SCAN+rVV10 was typically 35 to 45% narrower than by G₀W₀ in our tests."], "structure": {"cell": {"a": 3.684, "b": 9.792, "c": 10.125, "alpha": 103.92, "beta": 96.42, "gamma": 98.84}, "sites": [["C", "2i", 0.1066, 0.3015, 0.1667], ["C", "2i", 0.2141, 0.1719, 0.127], ["C", "2i", 0.1981, 0.2757, 0.9521], ["C", "2i", 0.2232, 0.3303, 0.8365], ["C", "2i", 0.2708, 0.1546, 0.9891], ["C", "2i", 0.303, 0.2661, 0.7104], ["C", "2i", 0.3541, 0.3561, 0.6114], ["C", "2i", 0.3523, 0.1227, 0.6757], ["H", "2i", 0.0283, 0.3599, 0.2604], ["H", "2i", 0.182, 0.4398, 0.8497], ["H", "2i", 0.2496, 0.0999, 0.191], ["H", "2i", 0.3598, 0.066, 0.9235], ["H", "2i", 0.4923, 0.8042, 0.5343], ["H", "2i", 0.4607, 0.6337, 0.5655], ["O", "2i", 0.098, 0.3661, 0.0638], ["O", "2i", 0.3041, 0.4813, 0.6436], ["N", "2i", 0.3917, 0.0045, 0.6468], ["N", "2i", 0.4596, 0.2974, 0.4919]], "relaxed_in": "r²SCAN+rVV10", "starting_structure": "a measured one from the Crystallography Open Database"}, "values": {"gap_slope_with_pressure_meV_per_GPa": -113, "gap_slope_with_log_volume_eV": 1.52, "least_direct_gap_slope_with_log_volume_eV": 1.57, "hydrostatic_bulk_modulus_GPa": 13.4}, "ground_state": {"method": "r²SCAN+rVV10", "program": "dft", "energy_above_hull_meV_per_atom": 299, "band_gap_eV": 2.18, "magnetic_order": "none"}, "notes_on_the_results": {"notes": ["With 2% less and more volume (steps of 0.02 in ln V), and the shape and atoms relaxed, the pressure changes by +0.29 and −0.24 GPa, which is a bulk modulus of 13.4 GPa. Each 1% of volume changes a by 0.56%, b by 0.13% and c by 0.22%, and the angles too.", "The r²SCAN+rVV10 gap changes by −31 meV when squeezed and by +30 meV when stretched, so dE/d ln V is 1.52 eV and dE/dP is −112.9 meV per GPa.", "The least direct gap changes by −32 meV when squeezed and by +31 meV when stretched, so its dE/d ln V is 1.57 eV and its dE/dP is −116.8 meV per GPa.", "The remaining notes are on the crystal's structure and ground state.", "Its volume ends 9% smaller than in the measured structure from which it began. The calculation leaves out thermal and zero-point expansion."]}, "run_times": {"this_property": ["r²SCAN+rVV10 relaxation in a fixed cell, 11 runs (36 atoms, 128 k-points): from 24 s (1 step) to 1.8 min (9 steps) on 16 vCPUs (Intel Xeon), summing to 12 min.", "r²SCAN+rVV10 single point with band energies, 3 runs (36 atoms, bands at 85 k-points): from 9 s to 19 s (both of those: 24 k-points) on 16 vCPUs, summing to 41 s.", "Together these used 3.3 vCPU-hours."]}}